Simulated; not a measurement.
{"formula": "C11H13ClN2O5S", "space_group": "P-1", "property": "Bader charges", "method": {"name": "r²SCAN+rVV10, with Bader's analysis of the density", "program": "our DFT code", "known_error": "In our tests on over 100 crystals, our DFT code's and VASP's mean charges of an element differed by 0.01 e in the median, and by about 0.3 e at most, in perchlorates, where our DFT code's match a calculation with all the electrons."}, "notes": ["Sites are numbered by element in the order of the structure's list, and are given only where an element's atoms differ by 0.05 e or more.", "A Bader charge is not an oxidation state: in a salt it's usually smaller, and in an alloy it also counts how the atoms share the space.", "Our own script averages the atoms' charges, and gives any maximum of the density on a bond between two like atoms of a non-metal or metalloid to those atoms.", "The remaining notes are on the crystal's structure and ground state.", "In a crystal of molecules, the gap in r²SCAN+rVV10 was typically 35 to 45% narrower than by G₀W₀ in our tests."], "values": {"mean_charges_e": {"C": 0.17, "H": 0.08, "O": -0.97, "N": -0.48, "S": 3.17, "Cl": -0.31}, "charges_of_unlike_sites_e": {"C1": 0.3, "C2": 0.56, "C3": 0.51, "C4": 0.1, "C5": 0.31, "C6": 0.03, "C7": 0.01, "C8": 0.22, "C9": 0.01, "C10": -0.21, "C11": 0.03, "H1": 0.06, "H2": 0.07, "H3": 0.09, "H4": 0.07, "H5": 0.14, "H6": 0.12, "H7": 0.06, "H8": 0.04, "H9": 0.1, "H10": 0.04, "H11": 0.06, "H12": 0.09, "H13": 0.14, "O1": -0.5, "O2": -1.13, "O3": -1.38, "O4": -0.47, "O5": -1.38, "N1": -1.33, "N2": 0.38}, "mean_basin_volumes_Å3": {"C": 9.1, "H": 6.1, "O": 16.3, "N": 9.0, "S": 5.5, "Cl": 29.1}}, "structure": {"cell": {"a": 7.433, "b": 9.522, "c": 10.317, "alpha": 103.36, "beta": 106.37, "gamma": 105.25}, "sites": [["C", "2i", 0.0502, 0.2839, 0.4658], ["C", "2i", 0.1024, 0.677, 0.3104], ["C", "2i", 0.1695, 0.3928, 0.6176], ["C", "2i", 0.2157, 0.6085, 0.2296], ["C", "2i", 0.2362, 0.7892, 0.4592], ["C", "2i", 0.2744, 0.1067, 0.1365], ["C", "2i", 0.3299, 0.8172, 0.8549], ["C", "2i", 0.35, 0.2102, 0.0733], ["C", "2i", 0.4007, 0.0421, 0.207], ["C", "2i", 0.4029, 0.9201, 0.7893], ["C", "2i", 0.4549, 0.75, 0.9238], ["H", "2i", 0.0114, 0.6524, 0.6002], ["H", "2i", 0.0286, 0.7387, 0.2478], ["H", "2i", 0.1121, 0.5265, 0.1255], ["H", "2i", 0.1471, 0.236, 0.4225], ["H", "2i", 0.122, 0.0792, 0.1328], ["H", "2i", 0.1777, 0.7891, 0.8525], ["H", "2i", 0.2501, 0.3371, 0.6827], ["H", "2i", 0.2769, 0.494, 0.6151], ["H", "2i", 0.3321, 0.6965, 0.2185], ["H", "2i", 0.3191, 0.7301, 0.519], ["H", "2i", 0.343, 0.8878, 0.4522], ["H", "2i", 0.3468, 0.9624, 0.2587], ["H", "2i", 0.4018, 0.6663, 0.9722], ["O", "2i", 0.0452, 0.244, 0.9985], ["O", "2i", 0.0442, 0.4469, 0.6819], ["O", "2i", 0.0973, 0.0154, 0.748], ["O", "2i", 0.2897, 0.3813, 0.9557], ["O", "2i", 0.3589, 0.1099, 0.6495], ["N", "2i", 0.1107, 0.8437, 0.5317], ["N", "2i", 0.2191, 0.2834, 1.0039], ["S", "2i", 0.2372, 0.9884, 0.682], ["Cl", "2i", 0.3401, 0.5015, 0.3223]], "relaxed_in": "r²SCAN+rVV10", "starting_structure": "a measured one from the Crystallography Open Database"}, "ground_state": {"method": "r²SCAN+rVV10", "program": "our DFT code", "energy_above_hull_meV_per_atom": 374, "magnetic_order": "none"}, "run_times": {"this_property": ["Our DFT code, r²SCAN+rVV10 single point with Bader charges (66 atoms, 72 k-points): 57 s on 16 vCPUs (Intel Xeon)."]}}